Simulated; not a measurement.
{"material": "amorphous SiO₂/largely crystalline HfO₂ with an oxide layer of 75% Dy and 25% Ca", "family": "dipole layers between amorphous silica and largely crystalline hafnia", "design": {"dopant": "Ca", "codopant": "Dy", "share": 75}, "added_cations_1e14_per_cm2": {"Ca": 1.81, "Dy": 5.44}, "method": "Learned potentials made this structure. NEP89 quenched the two films, and PET-MAD relaxed them, and then, with every mass set to 25 u, melted the middle of the stack at 5000 K, held it at 3200 K for 4.5 ps, cooled it to 1400 K in 9 ps and then to 100 K, and relaxed it. r²SCAN in our DFT code at 500 eV (PAW, Γ point, dipole correction) then relaxed it for up to 12 steps, towards 0.12 eV/Å. Atoms tagged 0 stayed where the potentials put them, and those tagged 2 moved as one body. The undoped stacks' and crystalline oxides' values were calculated beforehand in our DFT code, with the same PAW files. A threshold shift is the vacuum step of a blank, which is the same stack with a layer of HfO₂, less this stack's. The learned potential is poor for open 4f shells, so it melted Y in place of Dy, and only the DFT relaxation tells the two apart. There Dy is trivalent, with its 4f electrons held in the core, so their levels are left out of the gap.", "check_against_measurements": "This method missed its check: for six elements, differences between mean shifts were 0.32 V off, where 0.25 was allowed and predicting no change gives 0.44. That supports a large change's direction, and not its size. The other quantities are unchecked. No measured shift was compared for Ca. Measured with Dy alone, in other stacks: about −0.25 V from a 1 nm cap, of which an unknown share reached the interface (Van Elshocht et al., Journal of Vacuum Science and Technology B 27, 209, 2009).", "limits": "There is no silicon channel, gate metal or fixed charge, and the layer was put at the interface by hand. The potentials have no explicit long-range electrostatics. PET-MAD's energies favour large dipoles more than r²SCAN's do, so it probably exaggerates differences between layers. The slab's free faces can set its gap. The melt's height is fixed by an assumed volume for each oxide, which the added thickness mostly repeats.", "note": "This is one small glass. Its step scatters from glass to glass by 0.6 to 1.2 V, depending on the layer, so only the mean of many is a prediction. A state's shares are as our DFT code divides it among the atoms, and another division would give other shares.", "caution": "Some of these results are doubtful; see the notes after them.", "zero_of_the_shifts": "The blank only adds HfO₂ to HfO₂, which should shift nothing, yet its vacuum step lies 0.26 ± 0.05 V from that of the stack with no layer, for an unknown cause. So the zero of these shifts is unsure by about that much, and those from the blank were mostly more negative than the measured ones.", "threshold_shift_of_all_cells_V": {"mean": -0.595, "standard_error": 0.078, "cells": 128, "mean_from_the_stack_with_no_layer": -0.33}, "r2SCAN": {"vacuum_step_hafnia_less_silica_eV": -2.291, "slab_gap_eV": 3.696, "highest_filled_state_shares": {"Si": 0.03, "O": 0.95, "Hf": 0.0, "Dy": 0.02, "Ca": 0.0}, "lowest_empty_state_shares": {"Si": 0.0, "O": 0.4, "Hf": 0.6, "Dy": 0.0, "Ca": 0.0}, "threshold_shift_V": 0.763, "largest_force_left_eV_per_angstrom": 0.064, "dopants": {"Ca": {"effective_coordination_number": 4.54, "oxygen_bond_angstrom": 2.311, "share_of_its_oxygens_on_Si": 0.4, "share_of_its_oxygens_on_Hf": 0.6}, "Dy": {"effective_coordination_number": 4.84, "oxygen_bond_angstrom": 2.234, "share_of_its_oxygens_on_Si": 0.56, "share_of_its_oxygens_on_Hf": 0.48}}, "Si_O_Si_bridges": 41, "oxygens_on_one_Si": 15, "O_O_bonds": 0}, "structure_from_the_learned_potentials": {"cell_angstrom": [10.5, 10.5, 29.0], "elements": "Si O O O O O O O O O Si O Si O O Si Si Si O O O O Si O O O O O Si O O Si O O O Si Si O O O O O O O O Si O Si O O Si Si Si O Si Si Si Si O O Si O O Si O O O Si O O Si O O O Hf Hf Hf O O Hf Hf O O O O Hf O O O Hf O O Hf O O O Hf O O Hf Hf Hf O Hf O O O O Hf O Hf O O O Hf Hf O O O O Hf O Hf O Hf O O O O Hf O O O O O O O Hf O O O O Hf Hf Dy O O O O Ca O O O O Dy O O Dy O Dy Dy Dy Ca", "tags": "1011111110001011000010010010010011111100010010001011111110001100110001112112111111112222111212121212212112212222211121222121221212221121112112221111111111111111111", "positions_angstrom": [[7.113, 3.842, 12.477], [1.604, 3.578, 8.715], [9.074, 1.495, 9.868], [1.77, 5.298, 10.67], [8.709, 7.072, 14.11], [7.966, 9.697, 9.927], [6.897, 0.132, 12.267], [8.336, 3.442, 11.524], [5.371, 9.324, 10.641], [5.848, 6.997, 9.078], [1.526, 3.075, 7.182], [8.261, 9.441, 5.45], [9.448, 2.258, 11.283], [1.726, 1.472, 7.116], [10.119, 6.606, 11.811], [9.998, 6.707, 10.221], [8.939, 3.014, 6.097], [4.393, 4.19, 7.124], [9.164, 0.213, 7.574], [5.529, 4.785, 6.065], [4.344, 1.271, 10.373], [5.599, 0.946, 6.279], [9.341, 0.075, 5.956], [3.275, 2.742, 15.074], [7.541, 5.536, 7.635], [2.897, 3.779, 6.518], [5.798, 3.124, 11.785], [0.413, 10.182, 5.694], [8.28, 0.438, 8.894], [1.773, 0.667, 14.453], [4.138, 5.215, 8.356], [7.196, 8.347, 6.083], [10.193, 5.291, 9.396], [7.368, 8.039, 11.86], [2.743, 9.65, 10.192], [3.261, 1.294, 14.393], [1.954, 8.571, 9.224], [7.192, 3.145, 13.936], [1.435, 9.415, 7.934], [3.192, 10.084, 6.046], [8.231, 4.339, 5.393], [0.303, 3.106, 10.933], [5.116, 2.912, 7.82], [6.744, 0.899, 8.609], [8.466, 6.972, 9.742], [7.1, 5.345, 6.075], [7.702, 2.66, 7.12], [7.386, 6.855, 8.579], [3.152, 7.486, 8.946], [7.171, 6.848, 5.395], [0.795, 4.248, 9.923], [4.337, 6.455, 9.365], [4.404, 2.332, 11.58], [9.684, 1.424, 12.634], [4.257, 10.216, 9.881], [7.388, 7.016, 13.104], [6.937, 9.458, 11.181], [1.708, 10.411, 6.678], [7.702, 8.119, 7.612], [9.097, 1.572, 5.305], [7.293, 0.498, 16.68], [6.44, 9.573, 16.666], [4.488, 10.1, 8.275], [6.295, 1.896, 7.417], [0.608, 7.85, 9.756], [4.106, 1.486, 12.953], [5.653, 8.899, 6.1], [4.717, 10.113, 6.666], [10.487, 3.394, 6.608], [2.618, 5.443, 13.179], [2.999, 5.05, 11.647], [4.181, 6.017, 10.977], [4.764, 5.97, 23.695], [3.711, 6.068, 19.265], [5.15, 5.785, 17.541], [6.202, 9.474, 22.168], [10.423, 2.603, 18.141], [6.349, 4.065, 18.11], [3.302, 3.477, 11.455], [7.838, 0.647, 19.659], [2.552, 7.813, 19.437], [8.947, 9.43, 19.711], [6.432, 2.47, 20.071], [9.181, 4.569, 18.271], [2.322, 5.972, 23.644], [0.952, 2.473, 22.163], [10.014, 9.472, 23.695], [5.088, 0.723, 21.877], [3.982, 6.008, 15.972], [5.094, 2.393, 18.322], [6.482, 1.912, 16.346], [10.337, 7.723, 21.88], [5.044, 9.496, 18.328], [5.089, 7.721, 21.881], [0.093, 9.609, 16.148], [10.338, 4.223, 21.879], [10.336, 9.499, 18.153], [2.322, 2.473, 23.636], [0.938, 0.791, 18.13], [8.868, 4.221, 23.272], [6.205, 2.472, 22.173], [7.697, 4.077, 19.594], [10.014, 5.972, 23.694], [7.602, 7.781, 19.541], [1.074, 7.833, 17.985], [5.088, 4.221, 21.88], [2.364, 0.72, 21.681], [0.507, 5.797, 15.928], [0.953, 5.973, 22.169], [2.322, 9.476, 23.641], [3.616, 4.22, 23.269], [7.573, 2.475, 23.651], [7.616, 4.218, 21.688], [3.812, 0.737, 17.968], [2.607, 4.275, 19.507], [0.081, 6.031, 17.857], [7.616, 0.728, 21.688], [1.213, 2.56, 19.983], [7.615, 7.722, 21.687], [4.763, 9.471, 23.692], [3.616, 0.72, 23.266], [8.958, 2.352, 19.543], [6.202, 5.971, 22.17], [6.957, 5.927, 20.052], [3.617, 7.721, 23.27], [7.573, 9.476, 23.641], [6.425, 9.407, 20.041], [2.366, 4.224, 21.682], [3.707, 9.482, 19.91], [8.867, 7.722, 23.271], [10.016, 2.471, 23.692], [10.337, 0.722, 21.877], [6.042, 7.598, 18.231], [2.097, 7.999, 14.296], [4.763, 2.47, 23.695], [3.727, 2.521, 19.814], [1.172, 9.495, 19.942], [2.485, 0.752, 19.565], [7.573, 5.973, 23.643], [1.142, 5.96, 19.864], [1.286, 4.179, 17.895], [2.365, 7.722, 21.686], [0.953, 9.472, 22.167], [8.868, 0.722, 23.271], [10.08, 0.94, 14.708], [6.758, 5.832, 16.333], [3.519, 8.418, 17.591], [4.212, 0.143, 15.042], [9.914, 2.586, 16.228], [7.773, 3.833, 16.014], [8.965, 7.471, 17.955], [6.326, 0.712, 18.37], [6.233, 7.576, 14.123], [8.002, 0.273, 15.175], [0.459, 6.723, 13.749], [3.856, 3.986, 17.714], [8.664, 0.445, 17.674], [2.311, 9.37, 15.84], [7.021, 5.473, 12.634], [6.259, 1.073, 14.013], [2.49, 4.482, 15.892], [7.516, 7.75, 15.931], [4.091, 7.033, 13.914]]}, "structure_after_r2SCAN": {"cell_angstrom": [10.5, 10.5, 29.0], "elements": "Si O O O O O O O O O Si O Si O O Si Si Si O O O O Si O O O O O Si O O Si O O O Si Si O O O O O O O O Si O Si O O Si Si Si O Si Si Si Si O O Si O O Si O O O Si O O Si O O O Hf Hf Hf O O Hf Hf O O O O Hf O O O Hf O O Hf O O O Hf O O Hf Hf Hf O Hf O O O O Hf O Hf O O O Hf Hf O O O O Hf O Hf O Hf O O O O Hf O O O O O O O Hf O O O O Hf Hf Dy O O O O Ca O O O O Dy O O Dy O Dy Dy Dy Ca", "tags": "1011111110001011000010010010010011111100010010001011111110001100110001112112111111112222111212121212212112212222211121222121221212221121112112221111111111111111111", "positions_angstrom": [[7.116, 3.89, 12.305], [1.604, 3.578, 8.715], [9.098, 1.505, 9.818], [1.775, 5.337, 10.652], [8.786, 7.11, 13.962], [7.995, 9.671, 9.87], [6.963, 0.215, 12.122], [8.343, 3.488, 11.37], [5.367, 9.346, 10.639], [5.848, 6.997, 9.078], [1.526, 3.075, 7.182], [8.261, 9.441, 5.45], [9.458, 2.302, 11.195], [1.726, 1.472, 7.116], [10.123, 6.543, 11.742], [10.008, 6.718, 10.164], [8.939, 3.014, 6.097], [4.393, 4.19, 7.124], [9.164, 0.213, 7.574], [5.529, 4.785, 6.065], [4.34, 1.306, 10.237], [5.599, 0.946, 6.279], [9.341, 0.075, 5.956], [3.409, 2.723, 14.902], [7.541, 5.536, 7.635], [2.897, 3.779, 6.518], [5.796, 3.193, 11.607], [0.413, 10.182, 5.694], [8.28, 0.438, 8.894], [1.833, 0.683, 14.278], [4.138, 5.215, 8.356], [7.196, 8.347, 6.083], [10.234, 5.334, 9.303], [7.404, 8.086, 11.776], [2.748, 9.651, 10.208], [3.322, 1.287, 14.21], [1.96, 8.586, 9.223], [7.183, 3.189, 13.757], [1.435, 9.415, 7.934], [3.192, 10.084, 6.046], [8.231, 4.339, 5.393], [0.311, 3.161, 10.904], [5.116, 2.912, 7.82], [6.744, 0.899, 8.609], [8.466, 6.96, 9.734], [7.1, 5.345, 6.075], [7.702, 2.66, 7.12], [7.386, 6.855, 8.579], [3.154, 7.494, 8.95], [7.171, 6.848, 5.395], [0.801, 4.292, 9.886], [4.34, 6.462, 9.346], [4.422, 2.364, 11.431], [9.687, 1.471, 12.54], [4.251, 10.225, 9.86], [7.457, 7.03, 12.976], [6.953, 9.49, 11.107], [1.708, 10.411, 6.678], [7.702, 8.119, 7.612], [9.097, 1.572, 5.305], [7.36, 0.448, 16.417], [6.424, 9.585, 16.335], [4.488, 10.1, 8.275], [6.295, 1.896, 7.417], [0.611, 7.88, 9.763], [4.158, 1.476, 12.777], [5.653, 8.899, 6.1], [4.717, 10.113, 6.666], [10.487, 3.394, 6.608], [2.666, 5.393, 13.161], [3.007, 5.041, 11.603], [4.185, 6.037, 10.976], [4.948, 5.946, 23.396], [3.894, 6.064, 19.003], [5.344, 5.773, 17.249], [6.387, 9.449, 21.869], [10.615, 2.633, 17.87], [6.538, 4.02, 17.808], [3.284, 3.478, 11.368], [7.985, 0.606, 19.36], [2.718, 7.797, 19.152], [9.114, 9.406, 19.484], [6.596, 2.443, 19.779], [9.382, 4.559, 18.048], [2.506, 5.948, 23.344], [1.137, 2.448, 21.864], [10.199, 9.447, 23.395], [5.272, 0.698, 21.578], [4.201, 6.046, 15.681], [5.242, 2.38, 18.008], [6.586, 1.894, 16.108], [10.521, 7.698, 21.581], [5.178, 9.473, 18.06], [5.273, 7.697, 21.582], [0.182, 9.504, 15.869], [10.522, 4.198, 21.58], [10.461, 9.446, 17.884], [2.506, 2.448, 23.337], [1.063, 0.762, 17.827], [9.053, 4.196, 22.972], [6.39, 2.447, 21.874], [7.855, 4.045, 19.296], [10.199, 5.947, 23.395], [7.768, 7.757, 19.263], [1.242, 7.816, 17.695], [5.272, 4.196, 21.581], [2.548, 0.695, 21.382], [0.635, 5.785, 15.666], [1.138, 5.948, 21.869], [2.507, 9.451, 23.342], [3.8, 4.195, 22.97], [7.758, 2.45, 23.351], [7.8, 4.193, 21.388], [3.945, 0.714, 17.688], [2.806, 4.277, 19.197], [0.254, 6.019, 17.592], [7.8, 0.703, 21.388], [1.373, 2.547, 19.683], [7.799, 7.697, 21.388], [4.948, 9.447, 23.393], [3.8, 0.696, 22.967], [9.101, 2.296, 19.181], [6.387, 5.946, 21.871], [7.107, 5.898, 19.748], [3.802, 7.696, 22.971], [7.757, 9.451, 23.342], [6.586, 9.383, 19.751], [2.55, 4.199, 21.383], [3.86, 9.469, 19.648], [9.052, 7.697, 22.971], [10.201, 2.446, 23.392], [10.521, 0.697, 21.577], [6.234, 7.606, 17.93], [2.233, 8.039, 14.048], [4.948, 2.445, 23.396], [3.882, 2.511, 19.508], [1.33, 9.476, 19.652], [2.626, 0.736, 19.258], [7.758, 5.948, 23.344], [1.321, 5.942, 19.579], [1.483, 4.192, 17.582], [2.55, 7.697, 21.387], [1.137, 9.448, 21.868], [9.053, 0.697, 22.972], [10.139, 0.884, 14.534], [6.982, 5.829, 16.118], [3.662, 8.386, 17.338], [4.261, 0.122, 14.84], [9.976, 2.547, 16.01], [7.928, 3.826, 15.765], [9.144, 7.46, 17.716], [6.457, 0.683, 18.098], [6.315, 7.575, 14.009], [8.055, 0.236, 14.918], [0.53, 6.798, 13.626], [4.045, 4.012, 17.422], [8.733, 0.255, 17.38], [2.428, 9.364, 15.623], [7.046, 5.517, 12.468], [6.281, 1.125, 13.854], [2.672, 4.569, 15.534], [7.638, 7.805, 15.749], [4.212, 7.116, 13.58]]}, "notes_on_the_results": {"known_limit": "Where our DFT code holds a lanthanide's 4f shell in the core, it uses pslibrary's PAW files with an added f projector. That projector was set by agreement with VASP, so a repeat in VASP isn't wholly independent. "}, "run_times": ["melt and quench of 2 cells with the learned potential PET-MAD, 64 runs (163 atoms): 2,611 to 8,496 s each on 4 vCPUs (AMD EPYC, Intel Xeon).", "r²SCAN relaxation in our DFT code, 128 runs (163 atoms): 133 to 1,072 s each on 16 vCPUs (AMD EPYC, Intel Xeon).", "HSE06 single point in our DFT code, 4 runs (163 atoms): 507 to 1,267 s each on 16 vCPUs (AMD EPYC, Intel Xeon)."]}